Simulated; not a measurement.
{"formula": "Sr3Au4Bi4", "space_group": "Immm", "property": "plasma frequency and Fermi velocity", "method": {"name": "r²SCAN+rVV10", "program": "The DFT code and BoltzTraP2 26.3.1", "known_error": "In our tests on 28 metals, its plasma frequencies missed the measured ones by 13% in the median and were mostly too high, most of all in the magnets Fe and FeSn, at 1.7 and 2.6 times the measured."}, "notes": ["BoltzTraP2 interpolated the bands from 335 irreducible k-points. The sums over the Fermi surface are at 300 K, without spin–orbit coupling. The plasma frequency is Drude's, unscreened. All electrons are taken to have one mean free path λ, which isn't calculated. Correlations that make electrons heavier are left out."], "values": {"plasma_frequency_eV": 3.33, "rms_fermi_velocity_1e5_m_per_s": 7.08, "resistivity_times_mean_free_path_1e-16_ohm_m2": 35.6, "lowest_plasma_frequency_eV": 1.55, "highest_plasma_frequency_eV": 4.35, "resistivity_times_mean_free_path_along_best_axis_1e-16_ohm_m2": 21.4, "resistivity_times_mean_free_path_along_worst_axis_1e-16_ohm_m2": 124}, "structure": {"cell": {"a": 4.541, "b": 4.74, "c": 29.674}, "sites": [["Sr", "2a", 0, 0, 0], ["Sr", "4j", 0.5, 0, 0.358], ["Au", "4i", 0, 0, 0.4554], ["Au", "4j", 0.5, 0, 0.1866], ["Bi", "4i", 0, 0, 0.2507], ["Bi", "4j", 0.5, 0, 0.0946]], "relaxed_in": "r²SCAN+rVV10", "starting_structure": "a calculated one from the Alexandria database"}, "ground_state": {"method": "r²SCAN+rVV10", "program": "dft", "energy_above_hull_meV_per_atom": 70, "magnetic_order": "none"}, "notes_on_the_results": {"notes": ["The plasma frequency is 4.35 eV along b, 3.46 along a and 1.55 along c, with a root mean square of 3.33. On their own k-mesh, these sums have 0.25 states per eV and atom at the Fermi level.", "The resistivity times λ is 21.4 × 10⁻¹⁶ Ω m² along b, 33.8 along a and 124 along c, with a harmonic mean of 35.6."]}, "run_times": {"this_property": ["r²SCAN+rVV10 single point with band energies, 5 runs (11 atoms, 144 k-points): from 13 s (bands at 57 k-points) to 43 s (bands at 320 k-points) on 16 vCPUs (AMD EPYC), summing to 2.4 min.", "BoltzTraP2, band interpolation and Boltzmann transport, 3 runs (11 atoms, 7 bands): from 4 s (57 irreducible k-points) to 5 s (335 irreducible k-points) on 4 vCPUs (AMD EPYC), summing to 14 s.", "Together these used 39 vCPU-minutes."]}}